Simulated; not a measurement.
{"formula": "Y6WO12", "space_group": "R-3", "property": "lattice thermal conductivity", "of": {"temperature_K": 300}, "method": {"name": "the phonons' Boltzmann equation with three-phonon, four-phonon and isotope scattering, and wave-like tunnelling between branches, on forces from r²SCAN", "program": "The DFT code, phono3py 4.13 and FourPhonon 1.3, with our own scripts for the force constants", "known_error": "In our test of r²SCAN near 300 K on 44 crystals that are bonded in three dimensions, it lay typically 13% above single crystals' measured values and 50% above polycrystals', and one in ten was off by a factor of 2."}, "notes": ["The conductivity is a mean over directions, for the perfect lattice as it is at 0 K, whether or not that survives to this temperature.", "The force constants were fitted to the forces in 74 randomly displaced supercells, with Born charges found by perturbation theory with r²SCAN.", "The strongest bonds set the cubic forces' share, which says little of a loosely held atom.", "The carriers' medians are weighted by the heat that each mode carries, and that of the free path needn't be the product of the other two. These medians follow whichever modes still carry the heat, so more scattering can raise them.", "Branches are counted from the lowest at each wavevector.", "The phonons' mesh has 375 wavevectors, and a listed mode's share of the heat is that of all its equivalent wavevectors together. The modes nearest Γ also stand for the longer waves that the mesh misses, so their shares, and those of the lowest frequencies, depend on the mesh.", "Tunnelling between branches is in the conductivity, and is left out of the shares of the heat and of the medians. Tunnelling isn't calculated again for any figure in grains, with one isotope or without four-phonon scattering.", "The grains' walls are taken to scatter every phonon.", "Wavevectors q are in the reciprocal axes of the conventional cell.", "The values leave out spin–orbit coupling.", "The remaining notes are on the crystal's structure and ground state.", "In a wide-gap oxide of Ti, V, Nb, Ta, Mo or W, the gap in r²SCAN is typically 0 to 15% below the measured edge of absorption, by our tests."], "values": {"conductivity_W_per_m_K": 4.6, "conductivity_by_axis_W_per_m_K": {"a": 4.1, "b": 4.1, "c": 5.4}, "isotopically_pure_conductivity_W_per_m_K": 4.6, "conductivity_in_100_nm_grains_W_per_m_K": 3.1, "lattice_thermal_diffusivity_mm2_per_s": 1.9, "isochoric_heat_capacity_MJ_per_m3_K": 2.42, "heat_carriers": {"median_free_path_nm": 43, "median_speed_km_per_s": 3.3, "median_lifetime_ps": 11, "percent_of_heat_capacity_that_carries_half_the_heat": 0.48}, "frequency_below_which_heat_is_carried_cm-1": {"50%": 62, "90%": 162}, "percent_of_heat_by_frequency_cm-1": {"0 to 50": 39, "50 to 100": 40, "100 to 150": 9, "150 to 200": 3, "200 to 250": 2, "250 to 300": 1, "over 300": 5}, "percent_of_heat_by_branch": {"1": 21, "2": 35, "3": 24, "4": 2, "5": 1, "6": 1, "7 to 57": 15}, "modes_that_carry_the_most_heat": [{"branch": 2, "at": "q = (1/5, 0, 0)", "equivalent_wavevectors": 6, "frequency_cm-1": 29, "speed_km_per_s": 3.6, "lifetime_ps": 75, "percent_of_heat": 11.4}, {"branch": 3, "at": "q = (0, 1/5, 1/5)", "equivalent_wavevectors": 6, "frequency_cm-1": 70, "speed_km_per_s": 6.2, "lifetime_ps": 14, "percent_of_heat": 5.3}, {"branch": 3, "at": "q = (1/5, 0, 0)", "equivalent_wavevectors": 6, "frequency_cm-1": 50, "speed_km_per_s": 6.1, "lifetime_ps": 12, "percent_of_heat": 4.9}, {"branch": 3, "at": "q = (0, 0, 1/5)", "equivalent_wavevectors": 2, "frequency_cm-1": 48, "speed_km_per_s": 6.7, "lifetime_ps": 21, "percent_of_heat": 3.7}, {"branch": 3, "at": "q = (1/5, 0, 1/5)", "equivalent_wavevectors": 6, "frequency_cm-1": 67, "speed_km_per_s": 5.9, "lifetime_ps": 9.9, "percent_of_heat": 3.4}, {"branch": 1, "at": "q = (0, 0, 1/5)", "equivalent_wavevectors": 2, "frequency_cm-1": 26, "speed_km_per_s": 3.6, "lifetime_ps": 62, "percent_of_heat": 3.1}, {"branch": 2, "at": "q = (0, 0, 1/5)", "equivalent_wavevectors": 2, "frequency_cm-1": 26, "speed_km_per_s": 3.6, "lifetime_ps": 62, "percent_of_heat": 3.1}, {"branch": 1, "at": "q = (1/5, 0, 1/5)", "equivalent_wavevectors": 6, "frequency_cm-1": 38, "speed_km_per_s": 3.5, "lifetime_ps": 24, "percent_of_heat": 2.8}], "heat_capacity_weighted_anharmonic_linewidth_percent_of_frequency": 2.5, "cubic_forces_at_classical_thermal_displacements_percent_of_harmonic": 15, "four_phonon_percent_of_heat_carrying_phonons_scattering": 8, "tunnelling_percent_of_conductivity": 12}, "structure": {"cell": {"a": 9.762, "c": 9.323}, "sites": [["Y", "18f", 0.0419, 0.2546, 0.6439], ["W", "3a", 0, 0, 0], ["O", "18f", 0.0318, 0.2234, 0.4002], ["O", "18f", 0.0377, 0.1825, 0.8878]], "relaxed_in": "r²SCAN", "starting_structure": "a measured one from the Crystallography Open Database"}, "ground_state": {"method": "r²SCAN", "program": "dft", "energy_above_hull_meV_per_atom": 0, "magnetic_order": "none"}, "notes_on_the_results": {"notes": ["The conductivity would be 8% higher without four-phonon scattering, and unchanged in the relaxation-time approximation.", "Our own correction for the longest sound waves, which phono3py's mesh samples poorly, gives 16% of the conductivity.", "A separate calculation of its harmonic spectrum, by frozen waves, found no imaginary mode at its own wavevectors."]}, "run_times": {"this_property": ["Drawing of randomly displaced supercells: 2 s on 4 vCPUs (AMD EPYC).", "r²SCAN single point, 64 runs: from 13 s (76 atoms, 4 k-points) to 57 s (95 atoms, 2×2×2 k-mesh) on 16 vCPUs, summing to 28 min.", "r²SCAN single point, 14 runs (57 atoms, 4 k-points): 11 to 54 s each on 4 vCPUs, summing to 7.6 min.", "r²SCAN DFPT permittivity and Born charges with their ground state (19 atoms, 54 k-points, 96-point k-mesh for the field's response in a reduced basis): 2.9 min on 16 vCPUs (AMD EPYC).", "phono3py and FourPhonon, phonon Boltzmann transport with three-phonon scattering and randomly sampled four-phonon processes, after a fit of force constants to given forces (19 atoms, 375 three-phonon q-points): 1.8 min on 16 vCPUs (AMD EPYC).", "Together these used 9.1 vCPU-hours."]}}